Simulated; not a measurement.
{"formula": "Rb8OBr3Cl3", "space_group": "R-3m", "property": "spin–orbit splittings at the band edges", "method": {"name": "r²SCAN with spin–orbit coupling", "program": "dft", "known_error": "In our tests on 11 semiconductors with no atom heavier than tellurium, r²SCAN's split-off energies were typically 5% under the measured ones (in Carrier and Wei, arXiv:cond-mat/0403409), while its gaps are usually too narrow, and its spin splittings have had only one test against measurement (Sakano et al., arXiv:1205.3005)."}, "notes": ["The bands, and so the gap, were made self-consistent with spin–orbit coupling, with no atom moved.", "The crystal has an inversion, which with time reversal keeps every level twofold, so no band's spins are split.", "The remaining notes are on the crystal's structure and ground state.", "The gap in r²SCAN+rVV10 is typically 20 to 30% too narrow, by our tests."], "values": {"r²SCAN_gap_without_the_coupling_eV": 2.1, "r²SCAN_gap_with_the_coupling_eV": 2.1, "valence_top_at": "Γ", "conduction_bottom_at": "Γ", "valence_spin_splitting_meV": 0, "valence_spin_splitting_coefficient_α_eV_Å": 0, "conduction_spin_splitting_meV": 0, "conduction_spin_splitting_coefficient_α_eV_Å": 0}, "structure": {"cell": {"a": 9.295, "c": 23.417}, "sites": [["Rb", "6c", 0, 0, 0.2543], ["Rb", "18h", 0.1408, 0.8592, 0.0668], ["O", "3a", 0, 0, 0], ["Br", "9d", 0.5, 0, 0.5], ["Cl", "9e", 0.5, 0, 0]], "relaxed_in": "r²SCAN+rVV10", "starting_structure": "a calculated one from the Alexandria database"}, "ground_state": {"method": "r²SCAN+rVV10", "program": "dft", "energy_above_hull_meV_per_atom": 27, "magnetic_order": "none"}, "notes_on_the_results": {"notes": ["Without the coupling, the valence edge at Γ has three levels within 6.2 meV. With it, the second pair of levels there lies 5.1 meV lower than the first, and the third 11 meV lower. The closest fit to one threefold level has a split-off energy of 7.7 meV. That doesn't count as a value, since unrelated levels can fit so small an energy by chance.", "Without the coupling, the conduction edge isn't a threefold level that lies clear of the other bands, so it gets no split-off energy."]}, "run_times": {"this_property": ["r²SCAN single point, 2 runs (15 atoms): 5 s (16 k-points) and 15 s (4×4×4 k-mesh) on 4 vCPUs (AMD EPYC).", "r²SCAN single point with band energies (15 atoms, 16 k-points, bands at 30 k-points): 11 s on 16 vCPUs (AMD EPYC).", "r²SCAN single point with band energies (15 atoms, 16 k-points, bands at 4 k-points): 9 s on 4 vCPUs (AMD EPYC).", "r²SCAN+SOC single point with band energies (15 atoms, 16 k-points, with a search for the band edges over many further k-points): 9 s on 16 vCPUs (AMD EPYC).", "Together these used 7.3 vCPU-minutes."]}}